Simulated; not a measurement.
{"formula": "Cr3RuIr4", "space_group": "Pmma", "property": "Bader charges", "method": {"name": "r²SCAN, with Bader's analysis of the density", "program": "our DFT code", "known_error": "In our tests on over 100 crystals, our DFT code's and VASP's mean charges of an element differed by 0.01 e in the median, and by about 0.3 e at most, in perchlorates, where our DFT code's match a calculation with all the electrons."}, "notes": ["A Bader charge is not an oxidation state: in a salt it's usually smaller, and in an alloy it also counts how the atoms share the space.", "Our own script averages the atoms' charges, and gives any maximum of the density on a bond between two like atoms of a non-metal or metalloid to those atoms.", "Electrons between the atoms, as in an electride, count as an atom's unless the density has a maximum there.", "The values leave out spin–orbit coupling.", "The remaining notes are on the crystal's structure and ground state.", "The magnetic orders were compared without spin–orbit coupling, which is strong on Ru, and can change which is lowest.", "r²SCAN can give a metal moments that are too large, or that the real one lacks, and can choose the wrong order.", "r²SCAN's large moments on Cr made several metals' volumes over 5% too large in our tests."], "structure": {"cell": {"a": 8.69, "b": 5.407, "c": 4.644}, "sites": [["Cr", "2a", 0, 0, 0], ["Cr", "2e", 0.25, 0, 0.3403], ["Cr", "2f", 0.25, 0.5, 0.3324], ["Ru", "2b", 0, 0.5, 0], ["Ir", "4h", 0, 0.2503, 0.5], ["Ir", "4k", 0.25, 0.2484, 0.8394]], "relaxed_in": "r²SCAN", "starting_structure": "a calculated one from the Alexandria database"}, "values": {"mean_charges_e": {"Cr": 0.97, "Ru": 0.07, "Ir": -0.75}, "mean_basin_volumes_Å3": {"Cr": 9.4, "Ru": 13.6, "Ir": 16.8}}, "ground_state": {"method": "r²SCAN", "program": "our DFT code", "energy_above_hull_meV_per_atom": 0, "magnetic_order": "antiferromagnetic"}, "run_times": {"this_property": ["Our DFT code, r²SCAN single point with Bader charges (32 atoms, 224 k-points, spin-polarised): 3.1 min on 16 vCPUs (Intel Xeon)."]}}